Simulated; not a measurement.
{"title": "Selective deposition: binding and first reactions of Ni(dmap)₂ [bis(1-dimethylamino-2-propoxo)nickel] on Si(100)-(2×1), with one H on each dimer atom", "notation": "A star marks what is bound to the surface. dmap is 1-dimethylamino-2-propoxo.", "series": [{"series": "Selective deposition: Ni(dmap)₂ [bis(1-dimethylamino-2-propoxo)nickel] on each surface", "what_changes": "the surface"}, {"series": "Selective deposition: each precursor on Si(100)-(2×1), with one H on each dimer atom", "what_changes": "the precursor"}], "method": {"slab": "The slab was cut from the bulk crystal, with 7 atomic layers and an H-capped back. The lowest 2 layers and their H are held. Its pattern was then repeated in a wider cell. For this record DFT relaxed all but the 64 held atoms of the slab's 160 (Si₁₁₂H₄₈), in a periodic cell of 15.37 by 15.37 Å at 90° (2.36 nm²) that is 32.5 Å high.", "dft": "Plane-wave PAW DFT, with a cutoff of 540 eV (around which the plane waves fade out), a 2×2 mesh of k-points shifted from Γ by 0.5 and 0.5 of a step, Gaussian smearing of 0.01 eV and a dipole correction. Each gas is one molecule in a box, at the same cutoff. Structures were converged on r²SCAN+rVV10's own forces, to 0.03 eV/Å unless a doubt says otherwise, by our optimiser, in which a learned potential only chooses the next point. Each energy is then a single point with a search for lower electronic states, magnetic ones included. The values in HSE06-D3(BJ), optB88-vdW and rev-vdW-DF2 are such single points on r²SCAN+rVV10's structures, and not those methods' own minima or saddles. ωB97M-V was run only where r²SCAN+rVV10 gives the slab a gap of over 1.2 eV in all the states concerned.", "search_for_poses": "Poses of the whole molecule were proposed by the learned potential PET-MAD-S 1.6.0 and another learned potential, from 240 starts and by brief heating. DFT relaxed 6 of the lowest. The bound state is the lowest that stayed whole, of those and of the reactions' own starts, and a lower one may exist.", "search_for_reactions": "The sorts of reaction were chosen by rule, from the molecule's groups and the face's sites. Each was searched with the potential PET-MAD (PET-MAD-S 1.6, learned from r²SCAN without spin), with D3(BJ) added, from many docked starts at a few sites of each kind and from the lowest poses, by climbing from half-made bonds and by driving them. A second search with a learned potential proposed further paths. DFT followed the likeliest paths of the likeliest sorts, going by their tops and by how firmly their products are held. A product is its own path's, and a lower one may lie at another site. A saddle has a negative curvature in DFT, and was followed down on both sides. No barrier was searched for between the gas, the bound state and a path's own start. A lower path, or another reaction altogether, may exist.", "warnings": "The optimiser's points go through the program's interface for dynamics, which can warn of a trajectory's energy whenever the search jumps to an unrelated structure. A real change of electronic state at a given structure shows against its single point, and is then listed as a doubt.", "states": "All of these are r²SCAN+rVV10's, unless a key names another method. An atom's number is its place in the cell, and a bonded neighbour is any atom within about 1.3 times the sum of the covalent radii, which at a saddle can be a mere contact. Energies count from the surface before the step, with any arriving gas far away. An imaginary wavenumber is from DFT's curvature along a direction that the optimiser's model gave, so its size is a lower limit. Bader's charges are left out where their basins were doubtful, and on a slab with covalent bonds between like atoms, where their signs can mislead. Löwdin's are on another scale, and are too positive by the electrons that their orbitals miss, as their mean shows. Atoms' moments are Hirshfeld's. A slab's gap and edges are those of the whole thin slab at its k-points, surface states and underside included, so they aren't the material's own. Those points omit Γ, so they can overstate even the slab's gap, and serve only to compare states. Where a molecule has no bound empty level, its LUMO is a state of its box. The dipole is the whole cell's, and is positive where its positive end is on top. Lists of vibrations hold the other atoms still, and so can give a smaller imaginary one. Positions are those of the molecule and the atoms that hold it, with the vacuum along +z."}, "known_errors": ["This method's transition states missed our check against measurements: r²SCAN+rVV10 put 18 of 19, mostly of small molecules on silicon and metals, lower against the gas than experiments do, and was off by 0.38 eV on average (76% of their mean size, or 3.7 decades in a rate at 250 °C), and rev-vdW-DF2 by 0.30 eV (59%). A second check judged r²SCAN+rVV10's mean errors by pass marks that we fixed beforehand. Its measurements are mostly of small molecules, and its desorptions mostly of weakly bound ones, near 200 K. The 55 free-energy barriers to desorption from metals were 22% off, mostly too high, which passes, but is no better than guessing one value for all (rev-vdW-DF2 was 30% off, mostly too low, and misses). Without Au and Ag r²SCAN+rVV10's error is 32%, which would miss. The 31 on bare oxides and graphite were 18% off, which passes (rev-vdW-DF2 was 29% off, and misses). The 20 prefactors of desorption were 1.5 decades off, mostly too high, which only just passes, but is no better than guessing one value for all. The 16 free-energy barriers to a first reaction on metals were 26% off, mostly too low, which misses (rev-vdW-DF2 was 26% off, mostly too low, and misses). The 14 free-energy barriers to a layer's decomposition on metals were 51% off, mostly too high, which misses, and is no better than guessing one value for all (rev-vdW-DF2 was 50% off, and misses). The worst was four times too high, in a perfect layer that left its fragments no free site, and 3 more layers gave no value. The 10 chances that a precursor reacts at a collision were 4.2 decades off, too high in 8, which misses, and is no better than guessing one value for all (rev-vdW-DF2 was 4.0 decades off, too high in 8, and misses). About half of those references are our estimates from the dose that saturates a face, whereas the calculation is for its best site. The 12 chances that H₂ or CH₄ reacts at a collision with a metal were 1.6 decades off, too high in 12, which passes (rev-vdW-DF2 was 1.0 decades off, too high in 10, and passes). The 43 full layers' densities were 27% off, which misses. On metals the outcome was right for 42 of 43 molecules that react on heating, and 18 of 27 that leave whole, which misses. Another 5 of its slowest cases hadn't ended. No rate was checked for a precursor of Mo, Ru or Hf, on a native oxide, or for any precursor on a layer.", "In r²SCAN+rVV10, 39 bound states moved by 0.02 eV on average (1% of the binding), and by 0.2 eV at most. The tops of 34 fastest reactions moved by 0.11 eV (11% of the barrier): four were lower by 0.1 to 0.5 eV, and three were higher, the worst by 0.8 and 1.2 eV. Once a slower reaction's top fell by 0.5 eV, which made it the fastest. Both searches share their potentials and their rules for sites, so they can miss the same path.", "Outside the rates, energies are electronic ones, extrapolated to no smearing, with no zero-point, thermal or entropy terms and no spin–orbit coupling. They hold for this slab and coverage, and the slab's size wasn't varied for this case.", "The face is one ideal slab, without steps, defects or impurities other than any that its description names, and it carries one such molecule in each cell.", "These are calculated steps on ideal slabs, and no forecast of whether or where a film grows, even where the methods agree. A rule that we built on such steps called 22 of 50 published cases of selective deposition rightly (44%), where always saying “no selectivity” gets 25.", "Our H-terminated Si(100) is taken to keep all its H, but a dimer's loss of H₂ costs only 2.2 eV on average in r²SCAN+rVV10. So a hot face has some bare dimers, whose reactions are left out, and can outweigh those that are given."], "doubts": ["This is the flat monohydride, whereas a wafer that was last cleaned in HF is rougher and richer in H."], "binding": {"value": {"quantity": "adsorption energy, which is negative where it binds. With its sign turned it's the barrier to desorption, if none lies in the way of adsorption", "eV": {"r²SCAN+rVV10": -0.65, "HSE06-D3(BJ)": -0.8, "optB88-vdW": -0.88, "rev-vdW-DF2": -0.64}, "agreement": "The slab's 4 methods with dispersion agree on the sign, and span 0.24 eV, or 37% of r²SCAN+rVV10's value."}, "relaxed_poses_above_the_lowest_in_r²SCAN+rVV10_eV": "0.00, 0.00, 0.01, 0.02, 0.04, 0.04. These are the relaxations' own energies, before any search for a lower magnetic state.", "held_by": "no bond or hydrogen bond, going by distances", "shortest_distances_Å": {"its O to the face's H": 2.48}, "states": {"the surface alone": {"bonded_neighbours_Å": {"H155": "Si107 1.49"}, "loewdin_charges_e": {"H155": -0.04, "mean of all atoms": 0.04}, "gap_eV": {"r²SCAN+rVV10": 1.99, "HSE06-D3(BJ)": 2.42}, "band_edges_from_the_vacuum_eV": {"r²SCAN+rVV10": {"highest_filled": -5.39, "lowest_empty": -3.4}, "HSE06-D3(BJ)": {"highest_filled": -5.63, "lowest_empty": -3.21}}, "dipole_e_Å": 0.08}, "the free molecule": {"bonded_neighbours_Å": {"Ni161": "O181 1.83, O162 1.83, N166 1.92, N185 1.92", "O162": "C163 1.39, Ni161 1.83", "H169": "C163 1.11"}, "loewdin_charges_e": {"Ni161": 0.88, "O162": -0.69, "H169": 0.13, "mean of all atoms": 0.04}, "homo_lumo_gap_eV": {"r²SCAN+rVV10": 2.04, "HSE06-D3(BJ)": 4.26}}, "the bound molecule": {"bonded_neighbours_Å": {"H155": "Si107 1.49", "Ni161": "O181 1.83, O162 1.83, N185 1.92, N166 1.92", "O162": "C163 1.40, Ni161 1.83", "H169": "C163 1.11"}, "loewdin_charges_e": {"H155": -0.04, "Ni161": 0.88, "O162": -0.67, "H169": 0.11, "mean of all atoms": 0.04}, "gap_eV": {"r²SCAN+rVV10": 0.26, "HSE06-D3(BJ)": 1.78}, "dipole_e_Å": 0.28}}, "vibrations": {"method": "r²SCAN+rVV10, harmonic, with imaginary wavenumbers written as negative", "moving_atoms": "C10H24N2NiO2", "zero_point_energy_less_the_reactants_eV": 0.02, "wavenumbers_per_cm": [3147, 3147, 3144, 3134, 3101, 3101, 3101, 3099, 3095, 3088, 3087, 3086, 3066, 3063, 3010, 3008, 2990, 2988, 2982, 2980, 2976, 2974, 2835, 2804, 1501, 1500, 1489, 1487, 1486, 1485, 1482, 1479, 1472, 1471, 1468, 1468, 1460, 1458, 1442, 1440, 1413, 1410, 1390, 1388, 1379, 1378, 1349, 1346, 1329, 1325, 1292, 1291, 1271, 1268, 1210, 1207, 1200, 1199, 1158, 1153, 1120, 1116, 1107, 1105, 1093, 1093, 1029, 1027, 1004, 1003, 958, 957, 926, 925, 873, 870, 849, 843, 676, 627, 559, 547, 527, 515, 503, 502, 431, 429, 414, 385, 380, 343, 328, 311, 304, 280, 276, 265, 260, 244, 239, 237, 218, 205, 195, 164, 154, 139, 99, 95, 59, 56, 49, 33, 27, 20, 9]}, "positions_Å": "Si107 5.76 14.18 14.97; H155 5.72 13.67 16.37; Ni161 5.63 11.25 18.98; O162 5.82 13.06 18.77; C163 7.16 13.43 18.62; C164 7.34 14.91 18.91; C165 7.97 12.55 19.54; N166 7.52 11.15 19.32; C167 8.18 10.56 18.14; C168 7.83 10.31 20.49; H169 7.50 13.26 17.58; H170 7.05 15.13 19.94; H171 8.38 15.22 18.76; H172 6.71 15.50 18.25; H173 7.72 12.81 20.57; H174 9.06 12.62 19.40; H175 9.26 10.51 18.30; H176 7.98 11.18 17.26; H177 7.77 9.57 17.98; H178 7.33 10.72 21.37; H179 7.45 9.31 20.31; H180 8.91 10.28 20.66; O181 5.46 9.43 19.10; C182 4.20 8.98 18.74; C183 3.89 7.64 19.39; C184 3.20 10.04 19.16; N185 3.74 11.36 18.71; C186 3.11 12.46 19.46; C187 3.51 11.57 17.27; H188 4.12 8.83 17.64; H189 4.65 6.91 19.09; H190 2.91 7.26 19.09; H191 3.93 7.73 20.48; H192 2.19 9.90 18.76; H193 3.16 10.07 20.25; H194 3.57 13.40 19.15; H195 2.03 12.48 19.25; H196 3.27 12.32 20.52; H197 3.96 12.52 17.00; H198 3.98 10.77 16.70; H199 2.43 11.58 17.06"}, "reactions": [{"sort": "exchange of its dmap with the face's Si–H", "equation": "Si–H* + Ni(dmap)₂ → Si–Ni(dmap)* + Hdmap", "reacting_bonds": {"where_the_path's_search_began": "at a SiH bonded to three Si, with that group's own hydrogen", "bonds_to_form": ["H147–O162", "Ni161–Si99"], "bonds_to_break": ["Si99–H147"], "bonds_free_to_break_or_stay": ["Ni161–O162", "Ni161–N166"]}, "outcome": "Two saddles were found on the path. The product has a lower form, which a learned potential found and DFT relaxed, and the way to it wasn't calculated.", "doubts": ["Some of these results are doubtful; see the notes after them."], "values": [{"quantity": "barrier, from the bound molecule to the highest saddle", "eV": {"r²SCAN+rVV10": 0.77, "HSE06-D3(BJ)": 0.64, "optB88-vdW": 0.89, "rev-vdW-DF2": 0.85}, "agreement": "The slab's 4 methods with dispersion span 0.25 eV, or 32% of r²SCAN+rVV10's value."}, {"quantity": "energy of the highest saddle, from the reactants apart", "eV": {"r²SCAN+rVV10": 0.13, "HSE06-D3(BJ)": -0.16, "optB88-vdW": 0.01, "rev-vdW-DF2": 0.21}, "agreement": "The slab's 4 methods with dispersion disagree on the sign, and span 0.37 eV, or 285% of r²SCAN+rVV10's value."}, {"quantity": "reaction energy with all the products on the surface, from the reactants apart", "eV": {"r²SCAN+rVV10": -0.41, "HSE06-D3(BJ)": -0.78, "optB88-vdW": -0.22, "rev-vdW-DF2": 0.03}, "agreement": "The slab's 4 methods with dispersion lie on both sides of zero, and span 0.81 eV, or 198% of r²SCAN+rVV10's value."}, {"quantity": "reaction energy with the by-product in the gas, from the reactants apart", "eV": {"r²SCAN+rVV10": 0.72, "HSE06-D3(BJ)": 0.29, "optB88-vdW": 0.8, "rev-vdW-DF2": 0.86}, "agreement": "The slab's 4 methods with dispersion agree on the sign, and span 0.57 eV, or 79% of r²SCAN+rVV10's value."}, {"quantity": "the same, with the product in its settled form", "eV": {"r²SCAN+rVV10": 0.07, "HSE06-D3(BJ)": 0.08, "optB88-vdW": -0.12, "rev-vdW-DF2": -0.13}, "agreement": "The slab's 4 methods with dispersion disagree on the sign, and span 0.21 eV, about a value near zero."}, {"quantity": "desorption energy of the by-product, which includes the surface's relaxation afterwards, with no barrier searched for", "eV": {"r²SCAN+rVV10": 1.12, "HSE06-D3(BJ)": 1.07, "optB88-vdW": 1.03, "rev-vdW-DF2": 0.83}, "agreement": "The slab's 4 methods with dispersion agree on the sign, and span 0.29 eV, or 26% of r²SCAN+rVV10's value."}], "notes": ["Where two minima follow each other on the path, the saddle between them wasn't located. They can differ in conformation or in bonding.", "HSE06-D3(BJ)'s values are less sure, since the program warned of saddle 1, saddle 2 and the path's end (dispersion reference change)."], "states": [{"state": "the path's start", "is": "a minimum", "energy_eV": -0.63, "lengths_Å": {"H147–O162": 3.19, "Ni161–Si99": 4.05, "Si99–H147": 1.51, "Ni161–O162": 1.83, "Ni161–N166": 1.92}, "bonded_neighbours_Å": {"Si99": "H147 1.51, Si83 2.36, Si81 2.36, Si109 2.41", "H147": "Si99 1.51", "Ni161": "O181 1.83, O162 1.83, N166 1.92, N185 1.93", "O162": "C163 1.39, Ni161 1.83", "N166": "C167 1.47, C168 1.47, C165 1.49, Ni161 1.92"}, "loewdin_charges_e": {"Si99": 0.13, "H147": -0.07, "Ni161": 0.9, "O162": -0.68, "N166": -0.16, "mean of all atoms": 0.04}, "gap_eV": {"r²SCAN+rVV10": 0.29, "HSE06-D3(BJ)": 1.74}, "dipole_e_Å": 0.29}, {"state": "saddle 1", "is": "a saddle", "energy_eV": 0.03, "lengths_Å": {"H147–O162": 1.29, "Ni161–Si99": 3.92, "Si99–H147": 1.78, "Ni161–O162": 1.88, "Ni161–N166": 1.92}, "angles_deg": {"Si99–H147–O162": 175, "Ni161–O162–H147": 100, "H147–Si99–Ni161": 26, "O162–Ni161–Si99": 50, "N166–Ni161–Si99": 98}, "imaginary_wavenumber_per_cm": 947, "bonded_neighbours_Å": {"Si99": "H147 1.78, Si81 2.38, Si83 2.39, Si109 2.43", "H147": "Si99 1.78", "Ni161": "O181 1.81, O162 1.88, N166 1.92, N185 1.92", "O162": "C163 1.43, Ni161 1.88", "N166": "C168 1.47, C167 1.47, C165 1.48, Ni161 1.92"}, "loewdin_charges_e": {"Si99": -0.15, "H147": 0.16, "Ni161": 0.88, "O162": -0.56, "N166": -0.16, "mean of all atoms": 0.04}, "gap_eV": {"r²SCAN+rVV10": 1.41, "HSE06-D3(BJ)": 2.33}, "dipole_e_Å": 1.04}, {"state": "intermediate 1", "is": "a minimum", "energy_eV": -0.07, "lengths_Å": {"H147–O162": 1.05, "Ni161–Si99": 3.95, "Si99–H147": 2.15, "Ni161–O162": 1.91, "Ni161–N166": 1.92}}, {"state": "intermediate 2", "is": "a minimum", "energy_eV": -0.04, "lengths_Å": {"H147–O162": 1.05, "Ni161–Si99": 3.93, "Si99–H147": 2.16, "Ni161–O162": 1.91, "Ni161–N166": 1.92}}, {"state": "saddle 2", "is": "a saddle", "energy_eV": 0.13, "lengths_Å": {"H147–O162": 0.98, "Ni161–Si99": 3.0, "Si99–H147": 2.76, "Ni161–O162": 1.98, "Ni161–N166": 1.99}, "angles_deg": {"Si99–H147–O162": 122, "Ni161–O162–H147": 103, "H147–Si99–Ni161": 49, "O162–Ni161–Si99": 82, "N166–Ni161–Si99": 102}, "imaginary_wavenumber_per_cm": 34, "bonded_neighbours_Å": {"Si99": "Si83 2.40, Si81 2.41, Si109 2.43", "H147": "O162 0.98", "Ni161": "O181 1.81, O162 1.98, N166 1.99, N185 2.00", "O162": "H147 0.98, C163 1.46, Ni161 1.98", "N166": "C167 1.47, C168 1.48, C165 1.48, Ni161 1.99"}, "loewdin_charges_e": {"Si99": -0.35, "H147": 0.4, "Ni161": 0.96, "O162": -0.52, "N166": -0.18, "mean of all atoms": 0.04}, "gap_eV": {"r²SCAN+rVV10": 1.26, "HSE06-D3(BJ)": 1.93}, "dipole_e_Å": 1.41}, {"state": "the path's end", "is": "a minimum", "energy_eV": -0.41, "lengths_Å": {"H147–O162": 0.97, "Ni161–Si99": 2.39, "Si99–H147": 3.19, "Ni161–O162": 2.17, "Ni161–N166": 2.14}, "bonded_neighbours_Å": {"Si99": "Ni161 2.39, Si83 2.40, Si81 2.41, Si109 2.42", "H147": "O162 0.97", "Ni161": "O181 1.87, O162 2.17, N166 2.14, N185 2.16, Si99 2.39", "O162": "H147 0.97, C163 1.45, Ni161 2.17", "N166": "C167 1.46, C165 1.47, C168 1.47, Ni161 2.14"}, "loewdin_charges_e": {"Si99": -0.26, "H147": 0.4, "Ni161": 1.06, "O162": -0.53, "N166": -0.21, "mean of all atoms": 0.04}, "moments_muB": {"cell": 2.0, "Ni161": 1.47, "O181": 0.15}, "gap_eV": {"r²SCAN+rVV10": 1.4, "HSE06-D3(BJ)": 2.08}, "dipole_e_Å": 0.98}, {"state": "the surface after the step", "is": "a minimum", "lengths_Å": {"Ni161–Si99": 2.26}, "bonded_neighbours_Å": {"Si99": "Ni161 2.26, Si81 2.36, Si83 2.37, Si109 2.41", "Ni161": "O181 1.81, N185 2.03, Si99 2.26"}, "loewdin_charges_e": {"Si99": -0.3, "Ni161": 0.94, "mean of all atoms": 0.04}, "moments_muB": {"cell": 2.0, "Ni161": 1.44, "O181": 0.2}, "gap_eV": {"r²SCAN+rVV10": 1.2, "HSE06-D3(BJ)": 2.2}, "band_edges_from_the_vacuum_eV": {"r²SCAN+rVV10": {"highest_filled": -4.65, "lowest_empty": -3.45}, "HSE06-D3(BJ)": {"highest_filled": -4.97, "lowest_empty": -2.76}}, "dipole_e_Å": 0.77}, {"state": "the leaving gas", "is": "a molecule of C₅H₁₃NO", "lengths_Å": {"H147–O162": 0.97}, "bonded_neighbours_Å": {"H147": "O162 0.97", "O162": "H147 0.97, C163 1.42", "N166": "C168 1.45, C167 1.45, C165 1.46"}, "loewdin_charges_e": {"H147": 0.4, "O162": -0.56, "N166": -0.21, "mean of all atoms": 0.04}, "homo_lumo_gap_eV": {"r²SCAN+rVV10": 5.38, "HSE06-D3(BJ)": 5.8}}, {"state": "the settled product", "bonded_neighbours_Å": {"Si99": "Ni161 2.20, Si83 2.31, Si81 2.32, Si109 2.38", "Ni161": "O181 1.93, N185 1.99, Si99 2.20, Si83 2.23"}, "loewdin_charges_e": {"Si99": -0.14, "Ni161": 0.6, "mean of all atoms": 0.04}, "gap_eV": {"r²SCAN+rVV10": 1.32, "HSE06-D3(BJ)": 1.82}, "dipole_e_Å": 1.11}], "vibrations_at_its_top": {"method": "r²SCAN+rVV10, harmonic, with imaginary wavenumbers written as negative", "moving_atoms": "C10H25N2NiO2Si", "zero_point_energy_less_the_reactants_eV": 0.13, "wavenumbers_per_cm": [3549, 3155, 3143, 3138, 3128, 3122, 3109, 3108, 3104, 3102, 3093, 3089, 3084, 3080, 3060, 3031, 3023, 3021, 3012, 3001, 2998, 2996, 2994, 2975, 2890, 1500, 1498, 1496, 1490, 1486, 1485, 1482, 1482, 1480, 1476, 1471, 1468, 1467, 1454, 1451, 1441, 1424, 1416, 1412, 1400, 1381, 1379, 1373, 1350, 1342, 1322, 1320, 1310, 1277, 1268, 1258, 1202, 1201, 1187, 1174, 1154, 1147, 1114, 1112, 1107, 1094, 1080, 1063, 1029, 1020, 1018, 1000, 937, 933, 932, 909, 865, 850, 844, 838, 666, 566, 547, 525, 505, 489, 480, 464, 433, 429, 405, 398, 356, 347, 335, 331, 312, 310, 291, 282, 277, 274, 272, 271, 259, 256, 239, 215, 198, 188, 168, 159, 141, 98, 85, 80, 78, 70, 63, 36, 35, 28, -61]}, "positions_Å": {"saddle 2": "Si81 7.80 1.77 13.80; Si83 11.44 1.77 13.83; Si99 9.61 1.23 15.29; Si109 9.62 -1.18 14.91; H147 7.80 2.16 17.14; Ni161 9.84 1.62 18.26; O162 8.08 2.50 18.01; C163 8.22 3.95 17.90; C164 6.97 4.61 18.43; C165 9.44 4.30 18.71; N166 10.61 3.46 18.36; C167 11.23 3.90 17.10; C168 11.62 3.55 19.43; H169 8.38 4.19 16.84; H170 6.83 4.35 19.48; H171 7.05 5.70 18.34; H172 6.10 4.29 17.86; H173 9.22 4.12 19.77; H174 9.68 5.37 18.60; H175 11.60 4.93 17.20; H176 10.51 3.85 16.28; H177 12.06 3.23 16.88; H178 11.19 3.21 20.37; H179 12.45 2.90 19.17; H180 11.96 4.59 19.54; O181 11.42 0.88 18.71; C182 11.40 -0.48 18.39; C183 12.64 -1.15 18.96; C184 10.12 -1.10 18.97; N185 9.03 -0.07 18.94; C186 8.65 0.30 20.32; C187 7.83 -0.56 18.24; H188 11.39 -0.62 17.30; H189 13.54 -0.71 18.52; H190 12.65 -2.22 18.73; H191 12.68 -1.01 20.04; H192 9.81 -1.97 18.40; H193 10.28 -1.40 20.00; H194 7.90 1.10 20.29; H195 8.23 -0.56 20.85; H196 9.54 0.65 20.85; H197 7.05 0.20 18.28; H198 8.07 -0.78 17.21; H199 7.45 -1.48 18.72", "the surface after the step": "Si81 7.71 1.81 13.72; Si83 11.51 1.81 13.72; Si99 9.60 1.26 15.02; Si109 9.61 -1.15 14.97; Ni161 10.14 2.91 16.48; O181 11.58 3.51 17.37; C182 11.36 3.74 18.74; C183 12.28 4.83 19.24; C184 9.90 4.14 18.93; N185 9.02 3.24 18.14; C186 7.71 3.86 17.88; C187 8.83 1.95 18.82; H188 11.57 2.82 19.31; H189 13.32 4.54 19.09; H190 12.13 5.03 20.31; H191 12.11 5.76 18.69; H192 9.59 4.14 19.99; H193 9.76 5.15 18.53; H194 7.11 3.20 17.26; H195 7.18 4.06 18.82; H196 7.86 4.80 17.35; H197 8.22 1.30 18.19; H198 9.79 1.47 18.98; H199 8.34 2.09 19.79"}, "notes_on_the_results": {"doubts": ["The total spin changes between saddle 2 and the path's end. The crossing between the spin states wasn't calculated, and may lie higher or slow the step.", "The program warned of the electronic state or energy of saddle 2 (changed spin)."]}}, {"sort": "scission of its Ni–dmap bond", "equation": "Ni(dmap)₂ → Ni(dmap)* + dmap*, opening one of the face's Si–Si bonds", "reacting_bonds": {"where_the_path's_search_began": "with the molecule's Ni brought to a SiH bonded to three Si, and its O to a SiH bonded to three Si, across the bond between those", "bonds_to_form": ["Ni161–Si97", "O181–Si107"], "bonds_to_break": ["Ni161–O181", "Ni161–N185", "Si97–Si107"]}, "outcome": "Three saddles were found on the path. The product has a lower form, which a learned potential found and DFT relaxed, and the way to it wasn't calculated. The reaction energy is that form's.", "values": [{"quantity": "barrier, from the bound molecule to the highest saddle", "eV": {"r²SCAN+rVV10": 1.61, "HSE06-D3(BJ)": 1.85, "optB88-vdW": 1.56, "rev-vdW-DF2": 1.56}, "agreement": "The slab's 4 methods with dispersion span 0.29 eV, or 18% of r²SCAN+rVV10's value."}, {"quantity": "energy of the highest saddle, from the reactants apart", "eV": {"r²SCAN+rVV10": 0.96, "HSE06-D3(BJ)": 1.06, "optB88-vdW": 0.67, "rev-vdW-DF2": 0.91}, "agreement": "The slab's 4 methods with dispersion agree on the sign, and span 0.39 eV, or 41% of r²SCAN+rVV10's value."}, {"quantity": "reaction energy with all the products on the surface, from the reactants apart", "eV": {"r²SCAN+rVV10": 0.04, "HSE06-D3(BJ)": -0.02, "optB88-vdW": -0.41, "rev-vdW-DF2": -0.14}, "agreement": "The slab's 4 methods with dispersion disagree on the sign, and span 0.45 eV, about a value near zero."}], "notes": ["HSE06-D3(BJ)'s values are less sure, since the program warned of saddle 3, the path's end and the settled product (dispersion reference change)."], "states": [{"state": "saddle 3", "is": "a saddle", "energy_eV": 0.96, "lengths_Å": {"Ni161–Si97": 2.24, "O181–Si107": 1.71, "Ni161–O181": 2.45, "Ni161–N185": 2.81, "Si97–Si107": 3.06}, "angles_deg": {"O181–Ni161–Si97": 82, "N185–Ni161–Si97": 130, "Si107–Si97–Ni161": 84, "Ni161–O181–Si107": 119, "Si97–Si107–O181": 74}, "imaginary_wavenumber_per_cm": 84, "bonded_neighbours_Å": {"Si97": "H145 1.73, Ni161 2.24, Si81 2.37, Si87 2.37", "Si107": "H155 1.51, O181 1.71, Si91 2.37, Si89 2.38", "Ni161": "H145 1.48, O162 1.84, N166 2.03, Si97 2.24", "O181": "C182 1.46, Si107 1.71", "N185": "C187 1.46, C184 1.46, C186 1.46"}, "loewdin_charges_e": {"Si97": -0.03, "Si107": 0.59, "Ni161": 0.91, "O181": -0.6, "N185": -0.22, "mean of all atoms": 0.04}, "moments_muB": {"cell": 0.0, "Ni161": 0.48, "Si97": -0.24}, "gap_eV": {"r²SCAN+rVV10": 0.84, "HSE06-D3(BJ)": 1.36}, "dipole_e_Å": 1.01, "other_bonds_since_the_reactants": "H145–Ni161 formed"}, {"state": "the settled product", "bonded_neighbours_Å": {"Si97": "H145 1.68, Ni161 2.09, Si87 2.35, Si81 2.35", "Si107": "H155 1.50, O181 1.66, Si91 2.35, Si89 2.36", "Ni161": "H145 1.58, O162 1.83, N166 1.91, Si97 2.09", "O181": "C182 1.44, Si107 1.66", "N185": "C186 1.45, C187 1.45, C184 1.45"}, "loewdin_charges_e": {"Si97": -0.04, "Si107": 0.69, "Ni161": 0.74, "O181": -0.59, "N185": -0.21, "mean of all atoms": 0.04}, "gap_eV": {"r²SCAN+rVV10": 1.06, "HSE06-D3(BJ)": 2.23}, "dipole_e_Å": 0.78}]}], "rates": {"about": "Rates are by transition-state theory, from each named method's energies on r²SCAN+rVV10's structures, with a value for each temperature. The spread is the range of the methods' logarithms. rev-vdW-DF2 and optB88-vdW are close kin, so their agreement shows little. Gases are ideal, with their translation, rigid rotation, symmetry number and spin. Calculated vibrations are r²SCAN+rVV10's harmonic ones, of the whole molecule and of the surface's light atoms that it engages. A small imaginary one counts as real, and any under 50 cm⁻¹ is raised to that. Estimated vibrations come from a rule of ours, which turns a gas's rigid motions into soft vibrations and is fitted to calculated ones, so their prefactors are only typical ones. On 919 calculated states, most of them outside that fit, it misses the free energy's thermal part by 12% on average (about 13-fold in a rate at 280 °C), and by far more with bulky ligands, so it's shifted to match a like calculated state where there is one. Every site is taken to cover 0.2 nm², to match the calculated one, to ignore its neighbours and to trap each molecule that strikes it while it's empty. Desorption follows from that by detailed balance. “At once” marks a constant over kT/h, about 10¹³ s⁻¹, where this theory fails and no spread is given. A reaction's rate is how fast an unreacted site is converted for good, if that were its only reaction. A product can fall back until its by-product leaves, or until a further step uses it up, which is assumed to take a second. Only the time that a site spends unreacted is counted, so a rate can exceed that step's. The rate includes the wait for a molecule, so it can't exceed the collisions, and methods that all reach that limit may still differ on the barrier. Tunnelling, other conformers and a weakly bound molecule's free gliding are left out, so the spread isn't the whole error. These are single steps on an ideal face, and not rates of growth.", "celsius": [150, 250, 350, 450], "gas_pressure_Pa": 10, "log10_collisions_with_a_site_per_second": [4.2, 4.2, 4.1, 4.1], "the_whole_molecule": {"vibrations": "calculated", "entropy_of_adsorption_J_per_mol_K_at_250_C_and_1_bar": -189, "desorption": {"log10_prefactor_per_second_at_250_C": 17.8, "arrhenius_activation_energy_eV_at_250_C": {"r²SCAN+rVV10": 0.54, "rev-vdW-DF2": 0.53, "optB88-vdW": 0.77, "HSE06-D3(BJ)": 0.68}, "log10_rate_constant_per_second": {"r²SCAN+rVV10": [11.4, 12.6, "at once", "at once"], "rev-vdW-DF2": [11.4, 12.7, "at once", "at once"], "optB88-vdW": [8.6, 10.4, 11.5, 12.4], "HSE06-D3(BJ)": [9.6, 11.2, 12.2, 13.0], "spread": [2.8, 2.3, null, null]}}, "log10_share_of_sites_taken_if_it_did_not_react": {"r²SCAN+rVV10": [-7.2, -8.5, -9.3, -9.9], "rev-vdW-DF2": [-7.2, -8.5, -9.4, -10.0], "optB88-vdW": [-4.4, -6.2, -7.4, -8.3], "HSE06-D3(BJ)": [-5.4, -7.0, -8.1, -8.9], "spread": [2.8, 2.3, 2.0, 1.7]}}, "reactions": [{"equation": "Si–H* + Ni(dmap)₂ → Si–Ni(dmap)* + Hdmap", "vibrations": "calculated", "over_its_transition_state_from_the_bound_molecule": {"log10_prefactor_per_second_at_250_C": 12.7, "arrhenius_activation_energy_eV_at_250_C": {"r²SCAN+rVV10": 0.9, "rev-vdW-DF2": 0.97, "optB88-vdW": 1.02, "HSE06-D3(BJ)": 0.76}, "log10_rate_constant_per_second": {"r²SCAN+rVV10": [2.0, 4.0, 5.4, 6.4], "rev-vdW-DF2": [1.1, 3.3, 4.8, 5.9], "optB88-vdW": [0.6, 2.9, 4.5, 5.6], "HSE06-D3(BJ)": [3.6, 5.3, 6.5, 7.4], "spread": [3.0, 2.4, 2.0, 1.8]}}, "log10_reverse_rate_constant_per_second": {"r²SCAN+rVV10": [5.1, 6.4, 7.2, 7.8], "rev-vdW-DF2": [9.3, 9.8, 10.1, 10.3], "optB88-vdW": [8.7, 9.3, 9.7, 9.9], "HSE06-D3(BJ)": [4.1, 5.5, 6.5, 7.2], "spread": [5.2, 4.3, 3.6, 3.1]}, "desorption_of_its_by_product": {"log10_prefactor_per_second_at_250_C": 19.7, "arrhenius_activation_energy_eV_at_250_C": {"r²SCAN+rVV10": 1.0, "rev-vdW-DF2": 0.71, "optB88-vdW": 0.9, "HSE06-D3(BJ)": 0.95}, "log10_rate_constant_per_second": {"r²SCAN+rVV10": [7.7, 10.0, 11.6, 12.6], "rev-vdW-DF2": [11.2, 12.8, "at once", "at once"], "optB88-vdW": [8.9, 11.0, 12.4, "at once"], "HSE06-D3(BJ)": [8.4, 10.5, 12.0, 13.0], "spread": [3.5, 2.8, null, null]}}, "log10_chance_that_a_colliding_molecule_reacts_before_it_leaves": {"r²SCAN+rVV10": [-9.4, -8.6, -8.0, -7.6], "rev-vdW-DF2": [-10.4, -9.4, -8.7, -8.2], "optB88-vdW": [-8.2, -7.5, -7.1, -6.8], "HSE06-D3(BJ)": [-6.0, -5.9, -5.7, -5.6], "spread": [4.4, 3.5, 3.0, 2.6]}, "log10_rate_per_site_per_second_if_it_were_the_only_reaction": {"r²SCAN+rVV10": [-5.2, -4.4, -3.9, -3.5], "rev-vdW-DF2": [-6.2, -5.2, -4.6, -4.1], "optB88-vdW": [-4.0, -3.3, -3.0, -2.7], "HSE06-D3(BJ)": [-1.8, -1.7, -1.6, -1.5], "spread": [4.4, 3.5, 3.0, 2.6]}}, {"equation": "Ni(dmap)₂ → Ni(dmap)* + dmap*, opening one of the face's Si–Si bonds", "note": "By r²SCAN+rVV10 at 150 °C its product mostly falls back, so its rate rests on the assumed further step, and would be higher if that is quicker.", "vibrations": "calculated and estimated", "over_its_transition_state_from_the_bound_molecule": {"log10_prefactor_per_second_at_250_C": 12.7, "log10_rate_constant_per_second": {"r²SCAN+rVV10": [-7.3, -3.5, -0.9, 1.0], "rev-vdW-DF2": [-6.7, -3.0, -0.5, 1.3], "optB88-vdW": [-6.7, -3.0, -0.5, 1.3], "HSE06-D3(BJ)": [-10.2, -5.8, -2.9, -0.7], "spread": [3.5, 2.8, 2.4, 2.0]}}, "log10_rate_per_site_per_second_if_it_were_the_only_reaction": {"r²SCAN+rVV10": [-16.2, -15.8, -15.6, -15.4], "rev-vdW-DF2": [-14.3, -14.1, -14.1, -14.1], "optB88-vdW": [-11.3, -11.5, -11.9, -12.2], "HSE06-D3(BJ)": [-15.8, -15.2, -15.1, -14.9], "spread": [4.9, 4.3, 3.7, 3.2]}}]}, "run_times": ["placing of the adsorbate's starts, by geometry alone: 13 s on 4 vCPUs (AMD EPYC).", "relaxations with a learned potential, and not DFT, 2 runs (199 atoms): 1 to 59 s each on one shared H100.", "anneals by molecular dynamics, and relaxations with a learned potential, and not DFT, 4 runs (179 to 199 atoms): 46 to 68 s each on one shared H100.", "search for poses with the learned potential PET-MAD-S 1.6.0 and D3 (199 atoms): 2,154 s on 16 vCPUs (Intel Xeon).", "r²SCAN+rVV10 relaxation, with the learned potential PET-MAD choosing the steps, 15 runs (160 to 199 atoms): 79 to 3,299 s each on 16 vCPUs (AMD EPYC, Intel Xeon).", "r²SCAN+rVV10 single point, with a search for lower electronic states, 27 runs (160 to 199 atoms): 178 to 3,406 s each on 16 vCPUs (AMD EPYC, Intel Xeon).", "r²SCAN+rVV10 relaxation of a molecule in the DFT code, with the learned potential PET-MAD choosing the steps (39 atoms): 140 s on 16 vCPUs (Intel Xeon).", "r²SCAN+rVV10 single point of a molecule in the DFT code, with a search for lower electronic states (39 atoms): 70 s on 16 vCPUs (AMD EPYC).", "search for the step's paths with the learned potential PET-MAD and D3(BJ), 2 runs (199 atoms): 9,215 to 17,913 s each on 16 vCPUs (AMD EPYC, Intel Xeon).", "first guesses at the step's saddles with the learned potential PET-MAD and D3(BJ), 2 runs (199 atoms): 479 to 694 s each on 16 vCPUs (Intel Xeon).", "searches for saddles and their ends with a learned potential, and not DFT, 6 runs (199 atoms): 11 to 833 s each on one shared H100.", "turning groups about their bonds, with no energies, 2 runs: 3 to 5 s each on 4 vCPUs (AMD EPYC, Intel Xeon).", "checks of the proposed structures with the learned potential PET-MAD and D3(BJ), 2 runs (199 atoms): 450 to 911 s each on 8 vCPUs (AMD EPYC, Intel Xeon).", "r²SCAN+rVV10 search for saddles and their ends in the DFT code, with the learned potential PET-MAD choosing the steps, 5 runs (199 atoms): 2,538 to 35,984 s each on 32 vCPUs (AMD EPYC, Intel Xeon).", "a run of the DFT code that needed more memory, 12 runs (179 to 199 atoms): 430 to 4,305 s each on 16 vCPUs (AMD EPYC, Intel Xeon).", "r²SCAN+rVV10 single point, with a search for lower electronic states, 16 runs (199 atoms): 220 to 1,744 s each on 32 vCPUs (AMD EPYC, Intel Xeon).", "r²SCAN+rVV10 relaxation of a molecule in the DFT code, with the learned potential PET-MAD choosing the steps, 3 runs (20 atoms): 27 to 73 s each on 8 vCPUs (AMD EPYC, Intel Xeon).", "r²SCAN+rVV10 single point of a molecule in the DFT code, with a search for lower electronic states, 3 runs (20 atoms): 43 to 79 s each on 8 vCPUs (AMD EPYC, Intel Xeon).", "rev-vdW-DF2 single point, with a search for lower electronic states, 5 runs (160 to 199 atoms): 148 to 1,293 s each on 16 vCPUs (AMD EPYC, Intel Xeon).", "optB88-vdW single point, with a search for lower electronic states, 5 runs (160 to 199 atoms): 149 to 1,191 s each on 16 vCPUs (AMD EPYC, Intel Xeon).", "HSE06-D3(BJ) single point, with a search for lower electronic states (179 atoms): 764 s on 32 vCPUs (AMD EPYC).", "a run of the DFT code that needed more memory, 9 runs (179 to 199 atoms): 971 to 9,006 s each on 32 vCPUs (AMD EPYC, Intel Xeon).", "a run of the DFT code that needed more memory, 4 runs (179 to 199 atoms): 1,757 to 11,203 s each on 60 vCPUs (AMD EPYC, Intel Xeon).", "rev-vdW-DF2 single point of a molecule in the DFT code, with a search for lower electronic states (39 atoms): 187 s on 16 vCPUs (Intel Xeon).", "optB88-vdW single point of a molecule in the DFT code, with a search for lower electronic states (39 atoms): 113 s on 16 vCPUs (Intel Xeon).", "HSE06-D3(BJ) single point of a molecule in the DFT code, with a search for lower electronic states, 3 runs (20 to 39 atoms): 68 to 344 s each on 16 vCPUs (AMD EPYC, Intel Xeon).", "rev-vdW-DF2 single point of a molecule in the DFT code, with a search for lower electronic states, 3 runs (20 atoms): 22 to 28 s each on 8 vCPUs (AMD EPYC).", "optB88-vdW single point of a molecule in the DFT code, with a search for lower electronic states, 3 runs (20 atoms): 24 to 27 s each on 8 vCPUs (AMD EPYC).", "HSE06-D3(BJ) single point, with a search for lower electronic states (160 atoms): 28 s on one H200.", "rev-vdW-DF2 single points on 5 structures in the DFT code, with a search for lower electronic states, 3 runs (199 atoms): 684 to 2,360 s each on 32 vCPUs (AMD EPYC, Intel Xeon).", "optB88-vdW single points on 5 structures in the DFT code, with a search for lower electronic states, 3 runs (199 atoms): 714 to 1,741 s each on 32 vCPUs (AMD EPYC, Intel Xeon).", "HSE06-D3(BJ) single points on 5 structures in the DFT code, with a search for lower electronic states, 2 runs (199 atoms): 17,455 to 19,969 s each on 32 vCPUs (AMD EPYC).", "HSE06-D3(BJ) single point, with a search for lower electronic states, 3 runs (179 to 199 atoms): 1,552 to 2,903 s each on 60 vCPUs (AMD EPYC, Intel Xeon).", "r²SCAN+rVV10 relaxation, with the learned potential PET-MAD choosing the steps, 3 runs (179 atoms): 269 to 897 s each on 32 vCPUs (AMD EPYC, Intel Xeon).", "ωB97M-V single point, with a search for lower electronic states (179 atoms): 12,426 s on 32 vCPUs (AMD EPYC).", "HSE06-D3(BJ) single points on 5 structures in the DFT code, with a search for lower electronic states (199 atoms): 9,976 s on 60 vCPUs (AMD EPYC).", "r²SCAN+rVV10 force constants by finite differences in the DFT code, 7 runs (39 to 199 atoms): 416 to 11,710 s each on 16 vCPUs (AMD EPYC, Intel Xeon).", "r²SCAN+rVV10 force constants by finite differences in the DFT code, 6 runs (199 atoms): 3,711 to 5,911 s each on 32 vCPUs (AMD EPYC, Intel Xeon).", "r²SCAN+rVV10 force constants by finite differences in the DFT code, 2 runs (20 atoms): 698 to 747 s each on 8 vCPUs (AMD EPYC).", "HSE06-D3(BJ) single point of a molecule in the DFT code, with a search for lower electronic states (20 atoms): 45 s on 8 vCPUs (AMD EPYC).", "ωB97M-V single point of a molecule in the DFT code, with a search for lower electronic states (20 atoms): 99 s on 8 vCPUs (AMD EPYC)."]}